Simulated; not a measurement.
{"formula": "La6Mg5Sb", "space_group": "Cmmm", "property": "Mössbauer parameters", "of": {"nucleus": "121Sb"}, "method": {"name": "r²SCAN", "program": "dft", "known_error": "In our tests its isomer shifts missed 16 measured ones by 0.5 mm/s on average, and its quadrupole couplings missed 83 measured ones of various elements, three of them Sb's, by 10% in the median."}, "notes": ["The parameters are for atoms at rest. Velocities are for the γ ray of 37.13 keV. The coupling is eQVzz, for the ground level's tabulated quadrupole moment Q of −543 mb (Stone, IAEA, INDC(NDS)-0833, 2021).", "The isomer shift is against InSb, from the density at the nucleus by a straight line that is fitted to the measured shifts of 16 sites. In our tests that line put InSb itself at +0.47 mm/s, and not at zero. How well it ranks similar crystals hasn't been tested.", "Spin–orbit coupling is left out, which can move the gradients at and beside Sb. In our tests it moved some heavy elements' by next to nothing, and Bi's in Bi₂Se₃ by over half.", "Where the asymmetry is near 1, the signs and Vzz's axis say little."], "structure": {"cell": {"a": 5.64, "b": 17.021, "c": 7.806}, "sites": [["La", "4k", 0, 0, 0.2578], ["La", "8n", 0, 0.3362, 0.2462], ["Mg", "2b", 0.5, 0, 0], ["Mg", "4i", 0, 0.165, 0], ["Mg", "4j", 0, 0.1783, 0.5], ["Sb", "2c", 0.5, 0, 0.5]], "relaxed_in": "r²SCAN", "starting_structure": "a calculated one from the Alexandria database"}, "values": {"sites": {"Sb": {"isomer_shift_mm_per_s": 1.01, "quadrupole_coupling_mm_per_s": 1.74, "Vzz_1e21_V_per_m2": -3.97, "asymmetry": 0.92, "Vzz_axis": "along a"}}}, "ground_state": {"method": "r²SCAN", "program": "dft", "energy_above_hull_meV_per_atom": 55, "magnetic_order": "none"}, "notes_on_the_results": {"notes": ["By Löwdin's projections, Sb's valence shell holds 1.56 s and 3.82 p electrons, of which the p orbital along the axis of Vzz holds 1.29 electrons, and the two across it 1.27 each on average. These counts move charge from anions to cations, so they compare only between sites with like neighbours, and to about 0.03 electron. In our tests an imbalance of under 0.2 electron followed the gradient poorly. In a few test crystals an s electron was worth about −19 mm/s of shift, and a p electron +1."]}, "run_times": {"this_property": ["r²SCAN single point with electric field gradients, 2 runs (12 atoms): 11 s (240 k-points) and 19 s (540 k-points) on 16 vCPUs (AMD EPYC).", "r²SCAN single point (12 atoms, 240 k-points): 18 s on 16 vCPUs (AMD EPYC).", "Together these used 13 vCPU-minutes."]}}